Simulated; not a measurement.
{"series": "Guests making the same hops into vacancies of amorphous Hf₄₁Si₁₁N₄₈: hop 2, between sites of Hf", "what_changes": "the guest", "about": "These values are gathered from the members' own records, and the series may have further members that aren't given here. A pair of members is compared in the methods that have both. The methods disagree on it if two put it in opposite orders, each by more than any stated margin, and it's otherwise too close to tell if one is within that margin. Signs are counted likewise. A percentage is null where the mean size is within the margin. Agreement between methods doesn't show that they're right.", "quantities": [{"quantity": "the energy of putting the guest on that site, against both elements, in eV", "methods_and_checks": ["Plane-wave PAW DFT, on paths that a learned potential proposed, in cells of 100 to 120 atoms that learned potentials quenched. The other methods are single points on them, and PBEsol's and RPBE's are scaled to their own volumes. This sort of host hasn't been checked. In metallic glasses, changes between guests in the main method's mean activation over the host's own atom missed those in measured activation energies of diffusion by 105% of their size. Sites differ, and one guest's barriers in one host scatter by a median 60% of their mean."], "members": [{"member": "Li", "r²SCAN": 0.94, "PBEsol": 1.19, "RPBE": 0.81}, {"member": "Be", "r²SCAN": 1.96, "PBEsol": 2.18, "RPBE": 1.77}, {"member": "B", "note": "With no vacancy beside it, the guest slid 1.1 Å off the site.", "r²SCAN": 3.05, "PBEsol": 2.96, "RPBE": 2.67}, {"member": "Na", "r²SCAN": 1.36, "PBEsol": 1.7, "RPBE": 1.39}, {"member": "Mg", "r²SCAN": 1.25, "PBEsol": 1.39, "RPBE": 1.16}, {"member": "Al", "r²SCAN": 1.51, "PBEsol": 1.74, "RPBE": 1.41}, {"member": "Si", "r²SCAN": 2.24, "PBEsol": 2.24, "RPBE": 1.99}, {"member": "P", "note": "With no vacancy beside it, the guest slid 2.0 Å off the site.", "r²SCAN": 1.15, "PBEsol": 1.57, "RPBE": 1.1}, {"member": "K", "r²SCAN": 2.22, "PBEsol": 2.38, "RPBE": 2.4}, {"member": "Ti", "r²SCAN": 0.18, "PBEsol": 0.24, "RPBE": 0.15}, {"member": "V", "r²SCAN": 1.24, "RPBE": 1.33}, {"member": "Cr"}, {"member": "Mn"}, {"member": "Fe"}, {"member": "Co"}, {"member": "Ni"}, {"member": "Cu", "note": "With no vacancy beside it, the guest slid 1.1 Å off the site.", "r²SCAN": 2.34, "PBEsol": 2.74, "RPBE": 2.16}, {"member": "Zn", "note": "With no vacancy beside it, the guest slid 1.1 Å off the site.", "r²SCAN": 1.98, "PBEsol": 2.38, "RPBE": 1.89}, {"member": "Ga", "r²SCAN": 1.98, "PBEsol": 2.18, "RPBE": 1.8}, {"member": "Ge", "r²SCAN": 2.82, "PBEsol": 2.77, "RPBE": 2.58}, {"member": "Y", "r²SCAN": -0.02, "PBEsol": -0.06, "RPBE": -0.01}, {"member": "Zr", "r²SCAN": -0.1, "PBEsol": -0.1, "RPBE": -0.11}, {"member": "Nb", "r²SCAN": 0.9, "PBEsol": 0.93, "RPBE": 0.84}, {"member": "Mo", "r²SCAN": 2.15, "PBEsol": 2.16, "RPBE": 1.99}, {"member": "Ru", "r²SCAN": 2.18, "PBEsol": 2.64, "RPBE": 2.07}, {"member": "Rh", "PBEsol": 2.14, "RPBE": 1.64}, {"member": "Pd", "r²SCAN": 1.69, "PBEsol": 2.04, "RPBE": 1.54}, {"member": "Ag", "r²SCAN": 2.39, "PBEsol": 2.68, "RPBE": 2.22}, {"member": "In", "r²SCAN": 2.44, "PBEsol": 2.65, "RPBE": 2.49}, {"member": "Sn", "r²SCAN": 2.8, "PBEsol": 2.93, "RPBE": 2.68}, {"member": "Sb", "note": "With no vacancy beside it, the guest slid 1.3 Å off the site.", "r²SCAN": 2.87, "PBEsol": 2.99, "RPBE": 2.67}, {"member": "La", "r²SCAN": 0.29, "PBEsol": 0.43, "RPBE": 0.37}, {"member": "Ta", "r²SCAN": 1.07, "PBEsol": 1.04, "RPBE": 0.97}, {"member": "W", "r²SCAN": 2.65, "PBEsol": 2.53, "RPBE": 2.43}, {"member": "Re", "PBEsol": 3.23, "RPBE": 3.05}, {"member": "Ir", "r²SCAN": 2.25, "PBEsol": 2.63, "RPBE": 2.11}, {"member": "Pt", "note": "With no vacancy beside it, the guest slid 1.5 Å off the site.", "PBEsol": 2.17, "RPBE": 1.5}, {"member": "Au", "note": "With no vacancy beside it, the guest slid 1.3 Å off the site.", "r²SCAN": 1.86, "PBEsol": 2.29, "RPBE": 1.75}, {"member": "Bi", "note": "With no vacancy beside it, the guest slid 1.3 Å off the site.", "r²SCAN": 3.13, "PBEsol": 3.24, "RPBE": 2.99}]}, {"quantity": "the guest's binding to the vacancy, positive where they attract, in eV", "methods_and_checks": ["Plane-wave PAW DFT, on paths that a learned potential proposed, in cells of 100 to 120 atoms that learned potentials quenched. The other methods are single points on them, and PBEsol's and RPBE's are scaled to their own volumes. This sort of host hasn't been checked. In metallic glasses, changes between guests in the main method's mean activation over the host's own atom missed those in measured activation energies of diffusion by 105% of their size. Sites differ, and one guest's barriers in one host scatter by a median 60% of their mean."], "members": [{"member": "Li", "r²SCAN": 0.49, "PBEsol": 0.32, "RPBE": 0.43}, {"member": "Be", "note": "The guest's places with and without the vacancy are 1.4 Å apart, so the difference between two sites might count as binding."}, {"member": "B", "note": "The guest's places with and without the vacancy are 1.0 Å apart, so the difference between two sites might count as binding."}, {"member": "Na", "r²SCAN": 0.55, "PBEsol": 0.4, "RPBE": 0.51}, {"member": "Mg", "r²SCAN": 0.37, "PBEsol": 0.26, "RPBE": 0.31}, {"member": "Al", "r²SCAN": -0.12, "RPBE": -0.07}, {"member": "Si", "note": "Its record lists a doubt.", "r²SCAN": -0.15, "PBEsol": -0.2, "RPBE": -0.18}, {"member": "P", "note": "Its record lists a doubt.", "r²SCAN": 0.13, "PBEsol": 0.11, "RPBE": 0.14}, {"member": "K", "PBEsol": 0.67, "RPBE": 0.82}, {"member": "Ti", "r²SCAN": -0.2, "PBEsol": -0.2, "RPBE": -0.18}, {"member": "V", "r²SCAN": 0.09, "PBEsol": -0.21, "RPBE": -0.06}, {"member": "Cr"}, {"member": "Mn"}, {"member": "Fe"}, {"member": "Co"}, {"member": "Ni"}, {"member": "Cu", "note": "Its record lists a doubt.", "r²SCAN": 0.22, "PBEsol": 0.2, "RPBE": 0.27}, {"member": "Zn", "note": "Its record lists a doubt.", "r²SCAN": -0.1, "PBEsol": -0.1, "RPBE": -0.03}, {"member": "Ga", "note": "Its record lists a doubt.", "r²SCAN": -0.07, "PBEsol": -0.13, "RPBE": -0.07}, {"member": "Ge", "note": "Its record lists a doubt.", "r²SCAN": 0.05, "PBEsol": 0.0, "RPBE": 0.1}, {"member": "Y", "r²SCAN": 0.56, "PBEsol": 0.42, "RPBE": 0.48}, {"member": "Zr", "r²SCAN": 0.11}, {"member": "Nb", "r²SCAN": -0.33, "PBEsol": -0.28, "RPBE": -0.29}, {"member": "Mo", "note": "Its record lists a doubt.", "r²SCAN": -0.31, "PBEsol": -0.33, "RPBE": -0.29}, {"member": "Ru", "note": "Its record lists a doubt.", "r²SCAN": -0.56, "PBEsol": -0.45, "RPBE": -0.5}, {"member": "Rh", "note": "Its record lists a doubt.", "PBEsol": -0.46, "RPBE": -0.32}, {"member": "Pd", "note": "The guest's places with and without the vacancy are 1.5 Å apart, so the difference between two sites might count as binding."}, {"member": "Ag", "note": "Its record lists a doubt.", "r²SCAN": 0.19, "PBEsol": 0.15, "RPBE": 0.21}, {"member": "In", "note": "Its record lists a doubt.", "r²SCAN": 0.22, "PBEsol": 0.18, "RPBE": 0.29}, {"member": "Sn", "note": "Its record lists a doubt.", "r²SCAN": 0.23, "PBEsol": 0.24, "RPBE": 0.3}, {"member": "Sb", "note": "The guest's places with and without the vacancy are 1.3 Å apart, so the difference between two sites might count as binding."}, {"member": "La", "r²SCAN": 0.55, "PBEsol": 0.53, "RPBE": 0.52}, {"member": "Ta", "r²SCAN": -0.37, "PBEsol": -0.27, "RPBE": -0.29}, {"member": "W", "r²SCAN": -0.41, "PBEsol": -0.43, "RPBE": -0.41}, {"member": "Re", "note": "Its record lists a doubt.", "PBEsol": -0.25, "RPBE": -0.18}, {"member": "Ir", "note": "Its record lists a doubt.", "r²SCAN": -0.42, "PBEsol": -0.5, "RPBE": -0.34}, {"member": "Pt", "note": "Its record lists a doubt.", "RPBE": 0.0}, {"member": "Au", "note": "Its record lists a doubt.", "r²SCAN": -0.05, "PBEsol": -0.03, "RPBE": 0.03}, {"member": "Bi", "note": "The guest's places with and without the vacancy are 1.2 Å apart, so the difference between two sites might count as binding."}]}, {"quantity": "the hop's barrier, in eV", "methods_and_checks": ["Plane-wave PAW DFT, on paths that a learned potential proposed, in cells of 100 to 120 atoms that learned potentials quenched. The other methods are single points on them, and PBEsol's and RPBE's are scaled to their own volumes. This sort of host hasn't been checked. In metallic glasses, changes between guests in the main method's mean activation over the host's own atom missed those in measured activation energies of diffusion by 105% of their size. Sites differ, and one guest's barriers in one host scatter by a median 60% of their mean."], "members": [{"member": "Li", "r²SCAN": 0.36, "PBEsol": 0.32, "RPBE": 0.37}, {"member": "Be", "note": "Its record lists a doubt.", "r²SCAN": 0.94, "PBEsol": 1.02, "RPBE": 1.03}, {"member": "B", "note": "Its record lists a doubt.", "r²SCAN": 1.24, "PBEsol": 1.14, "RPBE": 1.18}, {"member": "Na", "note": "From both sites the guest relaxed to within 1 Å of one place, so it makes no hop between them."}, {"member": "Mg", "r²SCAN": 0.43, "RPBE": 0.43}, {"member": "Al", "r²SCAN": 0.71, "PBEsol": 0.69, "RPBE": 0.69}, {"member": "Si", "note": "Its record lists a doubt.", "r²SCAN": 0.96, "PBEsol": 0.84, "RPBE": 0.84}, {"member": "P", "note": "Its record lists a doubt.", "r²SCAN": 1.9, "PBEsol": 1.61, "RPBE": 1.77}, {"member": "K", "note": "From both sites the guest relaxed to within 1 Å of one place, so it makes no hop between them."}, {"member": "Ti", "r²SCAN": 1.27, "PBEsol": 1.19, "RPBE": 1.28}, {"member": "V", "r²SCAN": 1.21, "PBEsol": 1.39, "RPBE": 1.26}, {"member": "Cr"}, {"member": "Mn"}, {"member": "Fe"}, {"member": "Co"}, {"member": "Ni"}, {"member": "Cu", "note": "Its record lists a doubt.", "r²SCAN": 0.43, "PBEsol": 0.45, "RPBE": 0.43}, {"member": "Zn", "note": "Its record lists a doubt.", "r²SCAN": 0.4, "PBEsol": 0.4, "RPBE": 0.43}, {"member": "Ga", "note": "Its record lists a doubt.", "r²SCAN": 0.45, "PBEsol": 0.33, "RPBE": 0.34}, {"member": "Ge", "note": "Its record lists a doubt.", "r²SCAN": 0.22, "PBEsol": 0.3, "RPBE": 0.21}, {"member": "Y", "r²SCAN": 0.62, "PBEsol": 0.68, "RPBE": 0.62}, {"member": "Zr", "r²SCAN": 1.31, "PBEsol": 1.38, "RPBE": 1.35}, {"member": "Nb", "r²SCAN": 1.46, "PBEsol": 1.66, "RPBE": 1.53}, {"member": "Mo", "note": "Its record lists a doubt.", "r²SCAN": 1.55, "PBEsol": 1.71, "RPBE": 1.58}, {"member": "Ru", "note": "Its record lists a doubt.", "r²SCAN": 0.92, "PBEsol": 0.89, "RPBE": 0.94}, {"member": "Rh", "note": "Its record lists a doubt.", "r²SCAN": 0.35, "PBEsol": 0.35, "RPBE": 0.33}, {"member": "Pd", "note": "Its record lists a doubt.", "r²SCAN": 0.65, "PBEsol": 0.55, "RPBE": 0.57}, {"member": "Ag", "note": "Its record lists a doubt.", "r²SCAN": 0.22, "PBEsol": 0.2, "RPBE": 0.21}, {"member": "In", "note": "Its record lists a doubt.", "r²SCAN": 0.32, "PBEsol": 0.27, "RPBE": 0.29}, {"member": "Sn", "note": "Its record lists a doubt.", "r²SCAN": 0.28, "PBEsol": 0.23, "RPBE": 0.26}, {"member": "Sb", "note": "Its record lists a doubt.", "r²SCAN": 0.35, "PBEsol": 0.33, "RPBE": 0.26}, {"member": "La", "note": "From both sites the guest relaxed to within 1 Å of one place, so it makes no hop between them."}, {"member": "Hf", "r²SCAN": 1.35, "PBEsol": 1.35, "RPBE": 1.36}, {"member": "Ta", "r²SCAN": 1.55, "PBEsol": 1.76, "RPBE": 1.64}, {"member": "W", "r²SCAN": 1.56, "PBEsol": 1.6, "RPBE": 1.48}, {"member": "Re", "note": "Its record lists a doubt.", "r²SCAN": 1.57, "PBEsol": 1.6, "RPBE": 1.47}, {"member": "Ir", "note": "Its record lists a doubt.", "r²SCAN": 0.74, "PBEsol": 0.78, "RPBE": 0.71}, {"member": "Pt", "note": "Its record lists a doubt.", "r²SCAN": 0.55, "PBEsol": 0.41, "RPBE": 0.45}, {"member": "Au", "note": "Its record lists a doubt.", "r²SCAN": 0.53, "PBEsol": 0.52, "RPBE": 0.46}, {"member": "Bi", "note": "Its record lists a doubt.", "PBEsol": 0.19, "RPBE": 0.14}]}, {"quantity": "the energy of forming the vacancy beside the guest and making the hop, over that for the host's own atom, in eV", "methods_and_checks": ["Plane-wave PAW DFT, on paths that a learned potential proposed, in cells of 100 to 120 atoms that learned potentials quenched. The other methods are single points on them, and PBEsol's and RPBE's are scaled to their own volumes. This sort of host hasn't been checked. In metallic glasses, changes between guests in the main method's mean activation over the host's own atom missed those in measured activation energies of diffusion by 105% of their size. Sites differ, and one guest's barriers in one host scatter by a median 60% of their mean."], "members": [{"member": "Li", "r²SCAN": -1.48, "PBEsol": -1.34, "RPBE": -1.43}, {"member": "Be", "note": "The guest's places with and without the vacancy are 1.4 Å apart, so the difference between two sites might count as binding."}, {"member": "B", "note": "The guest's places with and without the vacancy are 1.0 Å apart, so the difference between two sites might count as binding."}, {"member": "Na", "note": "From both sites the guest relaxed to within 1 Å of one place, so it makes no hop between them."}, {"member": "Mg", "r²SCAN": -1.29, "PBEsol": -1.22, "RPBE": -1.25}, {"member": "Al", "r²SCAN": -0.51, "PBEsol": -0.49, "RPBE": -0.6}, {"member": "Si", "note": "Its record lists a doubt.", "r²SCAN": -0.23, "PBEsol": -0.31, "RPBE": -0.34}, {"member": "P", "note": "Its record lists a doubt.", "r²SCAN": 0.42, "PBEsol": 0.14, "RPBE": 0.27}, {"member": "K", "note": "From both sites the guest relaxed to within 1 Å of one place, so it makes no hop between them."}, {"member": "Ti", "r²SCAN": 0.12, "PBEsol": 0.03, "RPBE": 0.1}, {"member": "V", "r²SCAN": -0.23, "PBEsol": 0.24, "RPBE": -0.05}, {"member": "Cr"}, {"member": "Mn"}, {"member": "Fe"}, {"member": "Co"}, {"member": "Ni"}, {"member": "Cu", "note": "Its record lists a doubt.", "r²SCAN": -1.14, "PBEsol": -1.1, "RPBE": -1.2}, {"member": "Zn", "note": "Its record lists a doubt.", "r²SCAN": -0.85, "PBEsol": -0.85, "RPBE": -0.91}, {"member": "Ga", "note": "Its record lists a doubt.", "r²SCAN": -0.82, "PBEsol": -0.89, "RPBE": -0.95}, {"member": "Ge", "note": "Its record lists a doubt.", "r²SCAN": -1.17, "PBEsol": -1.05, "RPBE": -1.25}, {"member": "Y", "r²SCAN": -1.29, "PBEsol": -1.1, "RPBE": -1.22}, {"member": "Zr", "r²SCAN": -0.15, "PBEsol": -0.05, "RPBE": -0.1}, {"member": "Nb", "r²SCAN": 0.44, "PBEsol": 0.58, "RPBE": 0.45}, {"member": "Mo", "note": "Its record lists a doubt.", "r²SCAN": 0.51, "PBEsol": 0.68, "RPBE": 0.51}, {"member": "Ru", "note": "Its record lists a doubt.", "r²SCAN": 0.14, "PBEsol": -0.01, "RPBE": 0.07}, {"member": "Rh", "note": "Its record lists a doubt.", "PBEsol": -0.54, "RPBE": -0.72}, {"member": "Pd", "note": "The guest's places with and without the vacancy are 1.5 Å apart, so the difference between two sites might count as binding."}, {"member": "Ag", "note": "Its record lists a doubt.", "r²SCAN": -1.32, "PBEsol": -1.3, "RPBE": -1.36}, {"member": "In", "note": "Its record lists a doubt.", "r²SCAN": -1.24, "PBEsol": -1.26, "RPBE": -1.37}, {"member": "Sn", "note": "Its record lists a doubt.", "r²SCAN": -1.3, "PBEsol": -1.37, "RPBE": -1.4}, {"member": "Sb", "note": "The guest's places with and without the vacancy are 1.3 Å apart, so the difference between two sites might count as binding."}, {"member": "La", "note": "From both sites the guest relaxed to within 1 Å of one place, so it makes no hop between them."}, {"member": "Ta", "r²SCAN": 0.57, "PBEsol": 0.68, "RPBE": 0.57}, {"member": "W", "r²SCAN": 0.63, "PBEsol": 0.67, "RPBE": 0.52}, {"member": "Re", "note": "Its record lists a doubt.", "PBEsol": 0.5, "RPBE": 0.28}, {"member": "Ir", "note": "Its record lists a doubt.", "r²SCAN": -0.18, "PBEsol": -0.07, "RPBE": -0.31}, {"member": "Pt", "note": "Its record lists a doubt.", "PBEsol": -0.78, "RPBE": -0.91}, {"member": "Au", "note": "Its record lists a doubt.", "r²SCAN": -0.77, "PBEsol": -0.81, "RPBE": -0.93}, {"member": "Bi", "note": "The guest's places with and without the vacancy are 1.2 Å apart, so the difference between two sites might count as binding."}]}]}